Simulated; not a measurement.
{"series": "Core levels after a step on several surfaces: SiH₂Cl₂ binds at X–H and loses Cl as HCl", "what_changes": "the surface", "about": "These values are gathered from the members' own records, and the series may have further members that aren't given here. A pair of members is compared in the methods that have both. The methods disagree on it if two put it in opposite orders, each by more than any stated margin, and it's otherwise too close to tell if one is within that margin. Signs are counted likewise. A percentage is null where the mean size is within the margin. Agreement between methods doesn't show that they're right.", "quantities": [{"quantity": "Si 2p3/2 binding energy from the clean face's vacuum level, in eV", "methods_and_checks": ["Plane-wave PAW DFT in VASP 6.6.1, as the difference of total energies with and without a core hole, corrected on a surface for the hole's periodic images. Each functional takes the same structure, which r²SCAN+rVV10 in our DFT code relaxed, mostly from a learned potential's proposal. Each element's binding energies are tied to one measured line, so the functionals' agreement on their size shows little, and it's their changes between members that test them. The runs have a frozen core, and on our test molecules r²SCAN's 2p shifts of Al, Si, P and S were on average 6 to 7% larger than all-electron PySCF's, by up to 0.6 eV, and some metals' were off by as large a share or more. A small shift whose initial- and final-state parts nearly cancel can be off by a larger one. A member with unlike atoms of an element gives the sort that its note names. Unless the quantity names an element, that atom can be of another element from one member to the next, as the one that binds comes first. Outside metals each face has its own zero, its vacuum level, so a change of binding energy between faces includes that of their potentials, and spectra wouldn't show it as it stands. Members can differ in their site and coverage, and their own records have the known errors."], "members": [{"member": "AlN(10-10), with one NH₂ on each top Al and one H on each top N", "note": "2p3/2 of Si in ClH2Si, bonded to 2 H and Cl, and to 2 N of the surface; its sort is unchecked against measurements", "r²SCAN": 105.13, "HSE06": 105.19, "PBEsol": 104.99}, {"member": "Ge(100)-(2×1), with one OH and one H on each dimer, and every OH on the same side of the row", "note": "2p3/2 of Si in ClH2Si, bonded to 2 H and Cl, and to O of the surface; its sort is unchecked against measurements", "r²SCAN": 106.67, "HSE06": 106.72, "PBEsol": 106.51}, {"member": "Si(100)-(2×1), with one NH₂ and one H on each dimer, and every NH₂ on the same side of the row", "note": "2p3/2 of Si in ClH2Si, bonded to 2 H and Cl, and to N of the surface; its sort is unchecked against measurements", "r²SCAN": 105.98, "HSE06": 106.04, "PBEsol": 105.83}, {"member": "Si₀.₅Ge₀.₅(100)-(2×1), with one H on each dimer atom", "note": "2p3/2 of Si in ClH2Si, bonded to 2 H and Cl, and to Si of the surface; its sort is unchecked against measurements", "r²SCAN": 105.56, "HSE06": 105.6, "PBEsol": 105.5}, {"member": "hydroxylated anatase TiO₂(001), with 4.7 terminal OH per nm²", "note": "2p3/2 of Si in ClH2Si, bonded to 2 H and Cl, and to O of the surface; its own record has a doubt; its sort is unchecked against measurements", "r²SCAN": 107.32, "HSE06": 107.4, "PBEsol": 107.17}, {"member": "hydroxylated monoclinic ZrO₂(-111), with 4.5 bridging OH per nm²", "note": "2p3/2 of Si in ClH2Si, bonded to 2 H and Cl, and to 2 O of the surface; its sort is unchecked against measurements", "r²SCAN": 106.15, "HSE06": 106.25, "PBEsol": 106.03}, {"member": "hydroxylated wurtzite ZnO(0001), with 5.6 bridging OH per nm²", "note": "2p3/2 of Si in ClH2Si, bonded to 2 H and Cl, and to O of the surface; its own record has a doubt; its sort is unchecked against measurements", "r²SCAN": 105.43, "HSE06": 105.52, "PBEsol": 105.25}, {"member": "hydroxylated wurtzite ZnO(10-10), with 3.0 terminal OH, 3.0 bridging OH and 3.0 H₂O per nm²", "note": "2p3/2 of Si in ClH2Si, bonded to 2 H and Cl, and to O of the surface; its sort is unchecked against measurements", "r²SCAN": 106.53, "HSE06": 106.63, "PBEsol": 106.35}, {"member": "hydroxylated α-Al₂O₃(0001), with 15.3 bridging OH per nm²", "note": "2p3/2 of Si in ClH2Si, bonded to 2 H and Cl, and to O of the surface; its sort is unchecked against measurements", "r²SCAN": 106.39, "HSE06": 106.42, "PBEsol": 106.25}, {"member": "β-Si₃N₄(0001) with 6.0 NH₂ and 6.0 NH per nm²", "note": "2p3/2 of Si in ClH2Si, bonded to 2 H and Cl, and to N of the surface; its sort is unchecked against measurements", "r²SCAN": 105.92, "HSE06": 105.97, "PBEsol": 105.78}], "agreement": {"margin": 0.1, "all methods": {"on_each_member's_sign": {"agree": 10, "disagree": 0}, "on_each_pair's_order": {"agree": 41, "disagree": 0, "too_close_to_tell": 4}}, "HSE06 against r²SCAN": {"on_each_member's_sign": {"agree": 10, "disagree": 0}, "on_each_pair's_order": {"agree": 42, "disagree": 0, "too_close_to_tell": 3}, "mean_difference": 0.066, "mean_absolute_difference_as_percent_of_the_mean_size": 0.1, "mean_absolute_difference_in_changes_between_members_as_percent_of_their_mean_size": 3.8}, "PBEsol against r²SCAN": {"on_each_member's_sign": {"agree": 10, "disagree": 0}, "on_each_pair's_order": {"agree": 43, "disagree": 0, "too_close_to_tell": 2}, "mean_difference": -0.142, "mean_absolute_difference_as_percent_of_the_mean_size": 0.1, "mean_absolute_difference_in_changes_between_members_as_percent_of_their_mean_size": 4.7}}}, {"quantity": "Cl 2p3/2 binding energy from the clean face's vacuum level, in eV", "methods_and_checks": ["Plane-wave PAW DFT in VASP 6.6.1, as the difference of total energies with and without a core hole, corrected on a surface for the hole's periodic images. Each functional takes the same structure, which r²SCAN+rVV10 in our DFT code relaxed, mostly from a learned potential's proposal. Each element's binding energies are tied to one measured line, so the functionals' agreement on their size shows little, and it's their changes between members that test them. The runs have a frozen core, and on our test molecules r²SCAN's 2p shifts of Al, Si, P and S were on average 6 to 7% larger than all-electron PySCF's, by up to 0.6 eV, and some metals' were off by as large a share or more. A small shift whose initial- and final-state parts nearly cancel can be off by a larger one. A member with unlike atoms of an element gives the sort that its note names. Unless the quantity names an element, that atom can be of another element from one member to the next, as the one that binds comes first. Outside metals each face has its own zero, its vacuum level, so a change of binding energy between faces includes that of their potentials, and spectra wouldn't show it as it stands. Members can differ in their site and coverage, and their own records have the known errors."], "members": [{"member": "AlN(10-10), with one NH₂ on each top Al and one H on each top N", "note": "2p3/2 of Cl in ClH2Si, bonded to Si; its sort is unchecked against measurements", "r²SCAN": 201.69, "HSE06": 201.65, "PBEsol": 201.76}, {"member": "Ge(100)-(2×1), with one OH and one H on each dimer, and every OH on the same side of the row", "note": "2p3/2 of Cl in ClH2Si, bonded to Si; its sort is unchecked against measurements", "r²SCAN": 204.59, "HSE06": 204.57, "PBEsol": 204.53}, {"member": "Si(100)-(2×1), with one NH₂ and one H on each dimer, and every NH₂ on the same side of the row", "note": "2p3/2 of Cl in ClH2Si, bonded to Si; its sort is unchecked against measurements", "r²SCAN": 204.22, "HSE06": 204.21, "PBEsol": 204.16}, {"member": "Si₀.₅Ge₀.₅(100)-(2×1), with one H on each dimer atom", "note": "2p3/2 of Cl in ClH2Si, bonded to Si; its sort is unchecked against measurements", "r²SCAN": 204.26, "HSE06": 204.23, "PBEsol": 204.22}, {"member": "hydroxylated anatase TiO₂(001), with 4.7 terminal OH per nm²", "note": "2p3/2 of Cl in ClH2Si, bonded to Si; its own record has a doubt; its sort is unchecked against measurements", "r²SCAN": 205.11, "HSE06": 205.12, "PBEsol": 205.07}, {"member": "hydroxylated monoclinic ZrO₂(-111), with 4.5 bridging OH per nm²", "note": "2p3/2 of Cl in ClH2Si, bonded to Si, and to Zr of the surface; its sort is unchecked against measurements", "r²SCAN": 203.37, "HSE06": 203.36, "PBEsol": 203.4}, {"member": "hydroxylated wurtzite ZnO(0001), with 5.6 bridging OH per nm²", "note": "2p3/2 of Cl in ClH2Si, bonded to Si; its own record has a doubt; its sort is unchecked against measurements", "r²SCAN": 203.57, "HSE06": 203.59, "PBEsol": 203.46}, {"member": "hydroxylated wurtzite ZnO(10-10), with 3.0 terminal OH, 3.0 bridging OH and 3.0 H₂O per nm²", "note": "2p3/2 of Cl in ClH2Si, bonded to Si; its sort is unchecked against measurements", "r²SCAN": 204.5, "HSE06": 204.54, "PBEsol": 204.4}, {"member": "hydroxylated α-Al₂O₃(0001), with 15.3 bridging OH per nm²", "note": "2p3/2 of Cl in ClH2Si, bonded to Si; its sort is unchecked against measurements", "r²SCAN": 204.29, "HSE06": 204.26, "PBEsol": 204.27}, {"member": "β-Si₃N₄(0001) with 6.0 NH₂ and 6.0 NH per nm²", "note": "2p3/2 of Cl in ClH2Si, bonded to Si; its sort is unchecked against measurements", "r²SCAN": 204.05, "HSE06": 204.03, "PBEsol": 204.01}], "agreement": {"margin": 0.1, "all methods": {"on_each_member's_sign": {"agree": 10, "disagree": 0}, "on_each_pair's_order": {"agree": 40, "disagree": 0, "too_close_to_tell": 5}}, "HSE06 against r²SCAN": {"on_each_member's_sign": {"agree": 10, "disagree": 0}, "on_each_pair's_order": {"agree": 41, "disagree": 0, "too_close_to_tell": 4}, "mean_difference": -0.009, "mean_absolute_difference_as_percent_of_the_mean_size": 0.0, "mean_absolute_difference_in_changes_between_members_as_percent_of_their_mean_size": 2.9}, "PBEsol against r²SCAN": {"on_each_member's_sign": {"agree": 10, "disagree": 0}, "on_each_pair's_order": {"agree": 40, "disagree": 0, "too_close_to_tell": 5}, "mean_difference": -0.037, "mean_absolute_difference_as_percent_of_the_mean_size": 0.0, "mean_absolute_difference_in_changes_between_members_as_percent_of_their_mean_size": 6.2}}}, {"quantity": "shift from the substrate's own line, of a surface atom that the species has changed, in eV", "methods_and_checks": ["Plane-wave PAW DFT in VASP 6.6.1, as the difference of total energies with and without a core hole, corrected on a surface for the hole's periodic images. Each functional takes the same structure, which r²SCAN+rVV10 in our DFT code relaxed, mostly from a learned potential's proposal. Each element's binding energies are tied to one measured line, so the functionals' agreement on their size shows little, and it's their changes between members that test them. The runs have a frozen core, and on our test molecules r²SCAN's 2p shifts of Al, Si, P and S were on average 6 to 7% larger than all-electron PySCF's, by up to 0.6 eV, and some metals' were off by as large a share or more. A small shift whose initial- and final-state parts nearly cancel can be off by a larger one. A member with unlike atoms of an element gives the sort that its note names. Unless the quantity names an element, that atom can be of another element from one member to the next, as the one that binds comes first. Outside metals each face has its own zero, its vacuum level, so a change of binding energy between faces includes that of their potentials, and spectra wouldn't show it as it stands. Members can differ in their site and coverage, and their own records have the known errors."], "members": [{"member": "AlN(10-10), with one NH₂ on each top Al and one H on each top N", "note": "1s of surface N bonded to H and Al, and to Si of the species; its sort is unchecked against measurements", "r²SCAN": 0.07, "HSE06": 0.02, "PBEsol": 0.05}, {"member": "Si₀.₅Ge₀.₅(100)-(2×1), with one H on each dimer atom", "note": "2p3/2 of surface Si bonded to Si and 2 Ge, and to Si of the species; its sort is unchecked against measurements", "r²SCAN": 0.03, "HSE06": 0.05, "PBEsol": 0.03}, {"member": "TiN(111), with a full layer of NH in the places of the next N", "note": "1s of surface N bonded to 3 Ti, and to Si of the species; its sort is unchecked against measurements", "r²SCAN": -0.63, "RPBE": -0.67, "PBEsol": -0.69}, {"member": "hydroxylated anatase TiO₂(001), with 4.7 terminal OH per nm²", "note": "1s of surface O bonded to Ti, and to Si of the species; its own record has a doubt; its sort is unchecked against measurements", "r²SCAN": 1.02, "HSE06": 0.94, "PBEsol": 1.02}, {"member": "hydroxylated monoclinic ZrO₂(-111), with 4.5 bridging OH per nm²", "note": "3d5/2 of surface Zr bonded to 6 O, and to Cl of the species; its sort is unchecked against measurements", "r²SCAN": 0.01, "HSE06": 0.0, "PBEsol": 0.01}, {"member": "hydroxylated wurtzite ZnO(0001), with 5.6 bridging OH per nm²", "note": "1s of surface O bonded to Zn, and to Si of the species; its own record has a doubt; its sort is unchecked against measurements. Its polar slab has a field that, by a PBEsol test of one ending, lowers the top's lines against the substrate's own by roughly 0.2 eV, which can be most of a shift.", "r²SCAN": 0.84, "HSE06": 0.95, "PBEsol": 0.67}, {"member": "hydroxylated wurtzite ZnO(10-10), with 3.0 terminal OH, 3.0 bridging OH and 3.0 H₂O per nm²", "note": "1s of surface O bonded to Zn, and to Si of the species; its sort is unchecked against measurements", "r²SCAN": 0.78, "HSE06": 0.78, "PBEsol": 0.73}, {"member": "hydroxylated α-Al₂O₃(0001), with 15.3 bridging OH per nm²", "note": "1s of surface O bonded to 2 Al, and to Si of the species; its sort is unchecked against measurements", "r²SCAN": 1.26, "HSE06": 1.26, "PBEsol": 1.21}, {"member": "β-Si₃N₄(0001) with 6.0 NH₂ and 6.0 NH per nm²", "note": "1s of surface N bonded to H and Si, and to Si of the species; its sort is unchecked against measurements", "r²SCAN": 1.23, "HSE06": 1.23, "PBEsol": 1.17}], "agreement": {"margin": 0.1, "all methods": {"on_each_member's_sign": {"agree": 6, "disagree": 0, "too_close_to_tell": 3}, "on_each_pair's_order": {"agree": 30, "disagree": 0, "too_close_to_tell": 6}}, "PBEsol against r²SCAN": {"on_each_member's_sign": {"agree": 6, "disagree": 0, "too_close_to_tell": 3}, "on_each_pair's_order": {"agree": 31, "disagree": 0, "too_close_to_tell": 5}, "mean_difference": -0.0456, "mean_absolute_difference_as_percent_of_the_mean_size": 7.0, "mean_absolute_difference_in_changes_between_members_as_percent_of_their_mean_size": 7.2}, "HSE06 against r²SCAN": {"on_each_member's_sign": {"agree": 5, "disagree": 0, "too_close_to_tell": 3}, "on_each_pair's_order": {"agree": 22, "disagree": 0, "too_close_to_tell": 6}, "mean_difference": -0.00125, "mean_absolute_difference_as_percent_of_the_mean_size": 5.2, "mean_absolute_difference_in_changes_between_members_as_percent_of_their_mean_size": 9.7}}}]}